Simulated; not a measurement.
{"material": "amorphous As₁₀Se₆₀S₃₀", "family": "selector and phase-change alloys", "design": {"base": "Se", "second": "As", "second_percent": 10, "third": "S", "third_percent": 30, "fourth": null, "fourth_percent": 0}, "nominal_atomic_percent": {"As": 10.0, "S": 30.0, "Se": 60.0}, "method": "One cell of this glass, which learned potentials quenched from the melt and DFT then relaxed. One cell's values scatter about the glass's. The melts were cooled under a load, which was chosen to bring six trial glasses near their measured densities. So fast a quench leaves more disorder than a real glass has, and the composition may really crystallise or unmix. VASP then calculated the cells in r²SCAN+rVV10 at one k-point, without spin. A cell counts as relaxed if no force is over 0.15 eV/Å. A learned potential proposes how the ions follow a strain or a field, and directions in which it slides are pinned. That can leave one cell's modulus a fifth too high. The moduli are Voigt's averages, an upper bound. Neighbours are counted within 0.4 Å of the sum of their covalent radii but not across four-membered rings, and their means are over the atoms. The mean bond length averages each kind of bond's median. The formation energy is from the elements' crystals and molecules, whose runs had their own cutoff and k-meshes, with no correction. The electrons' responses are plain r²SCAN's. The spectrum is of independent electrons on a finer mesh, with the empty bands raised by HSE06's shift. Tauc's line is fitted where α is 100,000 to 400,000 per cm. The index is at 1550 nm, from that spectrum alone. The index leaves out the defects' absorption, below the Tauc gap or under 0.25 eV in r²SCAN. A nearly gapless cell's index can be a fifth from the others'.", "check_against_measurements": {"summary": "Against measurements on chalcogenide films and glasses, this method's mean error, and its root-mean-square error in a change, were: density 3% low and 4% (32 cases, and 1 with no value); Young's modulus 14% low and 20% (32 cases); index 7% high and 11% (18 cases); dielectric constant κ 4% high and 24% (8 cases, and 2 with no value); Tauc gap 22% low and 29% (27 cases). Over amorphous materials of all sorts, they were 1% high and 2% for 50 bond lengths, and 1% high and 13% for 53 coordination numbers. Between like materials the Tauc gap did no better than predicting no change. There were too few cases to judge dielectric constant κ. No formation energy or thermal conductivity was compared.", "properties": {"density": {"bar": "met", "least_change_taken_as_resolved": "10%"}, "Young's modulus": {"bar": "missed, with an error in a change of 20%, against a bar of 13% and 44% for predicting no change", "least_change_taken_as_resolved": "22%"}, "refractive index": {"bar": "missed, with an error in a change of 11%, against a bar of 3.5% and 22% for predicting no change", "least_change_taken_as_resolved": "13%"}, "mean bond length": {"bar": "missed, with an error in a change of 2.7% among films, against a bar of 2% and 22% for predicting no change", "least_change_taken_as_resolved": "4%"}, "mean coordination number": {"bar": "missed, with an error in a change of 13% (15% among films), against a bar of 10% and 69% for predicting no change", "least_change_taken_as_resolved": "17%"}}, "failed": {"Tauc gap, between like materials": "an error in a change of 29%, against a bar of 9% and 24% for predicting no change"}}, "atoms_in_the_cell": {"As": 10, "S": 30, "Se": 60}, "density_g_per_cm3": 3.694, "youngs_modulus_gpa": 13.051, "mean_coordination": 2.1, "mean_bond_length_angstrom": 2.297, "formation_energy_ev_per_atom": 0.069, "bulk_modulus_gpa": 10.666, "shear_modulus_gpa": 5.035, "failures": [], "structure_from_the_learned_potential": {"cubic_cell_side_angstrom": 14.249, "positions_angstrom": {"As": [[0.892, 0.779, 8.493], [11.573, 13.782, 5.715], [13.66, 9.153, 12.169], [6.47, 14.077, 7.95], [3.429, 12.499, 8.422], [7.01, 5.943, 11.285], [2.774, 1.531, 14.241], [9.082, 9.399, 5.058], [4.189, 10.903, 3.835], [7.047, 13.882, 13.241]], "S": [[11.116, 0.043, 3.529], [13.837, 13.603, 5.614], [4.402, 6.713, 2.796], [4.055, 8.102, 1.362], [12.128, 4.551, 1.076], [9.244, 2.631, 1.601], [2.445, 10.444, 8.066], [1.208, 14.13, 2.137], [10.534, 2.49, 8.374], [0.045, 9.177, 1.312], [10.5, 11.431, 10.287], [8.479, 13.29, 7.155], [7.389, 10.934, 5.041], [12.144, 12.849, 2.51], [8.209, 5.497, 6.959], [8.14, 12.826, 5.184], [10.367, 0.779, 13.153], [1.556, 8.759, 12.818], [8.617, 4.462, 10.575], [13.072, 0.426, 9.375], [12.497, 8.024, 4.643], [2.963, 0.944, 2.174], [0.666, 5.49, 10.092], [10.497, 10.413, 12.047], [12.766, 9.537, 0.014], [5.613, 11.998, 8.151], [8.602, 4.809, 5.082], [13.847, 1.491, 12.669], [5.097, 9.629, 10.369], [1.399, 10.299, 9.824]], "Se": [[4.611, 14.098, 5.179], [5.145, 4.471, 10.739], [1.995, 2.1, 10.197], [1.62, 6.723, 13.595], [5.172, 10.046, 1.818], [1.476, 3.515, 0.636], [0.478, 2.623, 7.023], [3.822, 6.946, 8.672], [0.181, 3.584, 12.919], [8.967, 8.991, 7.445], [12.066, 10.602, 8.936], [0.361, 1.299, 5.032], [9.113, 6.113, 1.463], [9.896, 6.829, 7.542], [3.056, 7.278, 4.47], [13.922, 4.777, 4.164], [11.555, 11.336, 5.534], [11.093, 11.057, 3.21], [4.179, 9.097, 5.448], [2.831, 12.964, 6.093], [9.103, 8.679, 12.058], [4.082, 0.992, 10.281], [12.317, 0.883, 14.162], [11.386, 2.833, 6.267], [7.532, 12.52, 11.346], [4.688, 13.345, 13.728], [3.85, 2.092, 5.61], [9.203, 2.621, 13.658], [4.537, 4.826, 13.876], [4.441, 5.4, 7.16], [7.623, 0.264, 10.055], [13.774, 5.732, 8.362], [3.77, 13.228, 11.488], [8.066, 8.084, 2.042], [7.451, 7.796, 4.31], [1.675, 12.078, 1.453], [10.326, 5.064, 11.763], [11.475, 6.848, 10.478], [9.234, 2.678, 5.382], [14.013, 11.775, 9.784], [4.95, 2.477, 13.856], [12.183, 6.005, 5.294], [7.254, 9.714, 13.236], [6.797, 5.415, 13.687], [5.613, 3.703, 8.634], [5.857, 8.246, 8.873], [1.832, 10.772, 3.39], [0.45, 7.062, 1.523], [5.322, 8.719, 12.363], [12.149, 2.415, 9.78], [7.924, 12.503, 0.761], [5.804, 3.188, 5.046], [12.496, 3.385, 2.975], [7.466, 1.398, 2.234], [0.839, 7.254, 6.936], [13.759, 9.013, 6.312], [5.804, 2.997, 2.643], [6.062, 12.891, 2.106], [11.513, 6.568, 1.491], [13.262, 6.731, 11.949]]}}, "structure_relaxed_by_dft": {"cubic_cell_side_angstrom": 14.259, "positions_angstrom": {"As": [[0.895, 0.756, 8.426], [11.61, 13.882, 5.667], [13.859, 8.938, 11.937], [6.523, 14.176, 8.075], [3.408, 12.641, 8.38], [7.164, 5.708, 11.219], [2.863, 1.453, 14.202], [9.051, 9.467, 5.112], [4.085, 10.784, 3.859], [6.88, 13.778, 13.373]], "S": [[11.174, 0.082, 3.468], [13.879, 13.648, 5.584], [4.314, 6.637, 2.699], [4.033, 8.049, 1.254], [12.134, 4.532, 1.064], [9.352, 2.643, 1.646], [2.412, 10.594, 8.024], [1.147, 14.133, 2.085], [10.709, 2.857, 8.338], [0.252, 9.031, 1.05], [10.477, 11.498, 10.39], [8.497, 13.319, 7.261], [7.408, 11.071, 5.033], [12.284, 12.899, 2.54], [8.235, 5.596, 7.125], [8.179, 12.95, 5.266], [10.243, 0.842, 13.047], [1.756, 8.574, 12.553], [8.773, 4.102, 10.801], [13.05, 0.533, 9.286], [12.661, 8.114, 4.597], [2.916, 0.887, 2.158], [0.563, 5.653, 10.215], [10.569, 10.471, 12.167], [12.969, 9.374, 14.0], [5.609, 12.127, 8.228], [8.731, 5.022, 5.206], [13.785, 1.317, 12.723], [5.099, 9.613, 10.345], [1.386, 10.408, 9.784]], "Se": [[4.764, 0.04, 5.252], [5.236, 4.306, 10.7], [1.96, 1.988, 10.233], [1.79, 6.53, 13.389], [5.067, 9.944, 1.804], [1.558, 3.582, 0.503], [0.547, 2.635, 6.987], [3.724, 6.875, 8.923], [0.112, 3.409, 12.895], [8.904, 9.135, 7.529], [11.977, 10.685, 8.992], [0.417, 1.32, 4.972], [9.065, 6.041, 1.7], [9.848, 6.996, 7.725], [2.811, 7.161, 4.234], [14.033, 4.87, 4.107], [11.516, 11.444, 5.565], [11.242, 11.11, 3.195], [3.876, 8.894, 5.412], [2.974, 13.055, 5.969], [9.27, 8.689, 12.218], [4.06, 0.903, 10.347], [12.143, 0.737, 14.106], [11.57, 3.041, 6.223], [7.467, 12.494, 11.436], [4.45, 13.255, 13.755], [3.962, 2.305, 5.579], [9.115, 2.696, 13.726], [4.56, 4.701, 13.822], [4.085, 5.34, 7.317], [7.691, 0.272, 10.233], [13.844, 5.827, 8.326], [3.678, 13.102, 11.442], [7.965, 8.028, 2.155], [7.352, 7.906, 4.435], [1.541, 12.032, 1.467], [10.314, 4.847, 12.138], [11.356, 6.708, 10.701], [9.388, 2.91, 5.365], [13.965, 11.833, 9.816], [5.038, 2.351, 13.804], [12.299, 6.088, 5.272], [7.3, 9.696, 13.23], [6.798, 5.404, 13.642], [5.451, 3.584, 8.547], [5.731, 8.238, 8.783], [1.701, 10.802, 3.448], [0.505, 6.878, 1.228], [5.467, 8.608, 12.288], [12.34, 2.597, 9.718], [7.622, 12.423, 0.951], [5.921, 3.396, 4.956], [12.627, 3.415, 2.965], [7.536, 1.383, 2.257], [0.886, 7.497, 7.113], [13.708, 9.122, 6.383], [5.937, 3.069, 2.595], [5.76, 13.219, 2.174], [11.437, 6.537, 1.446], [13.326, 6.483, 11.924]]}}, "run_times": ["melt and quench on a learned NEP in LAMMPS, and an anneal on PET-MAD-S 1.6, 6 runs (100 atoms): 946 to 1,161 s each on 4 vCPUs (AMD EPYC).", "r²SCAN+rVV10 relaxation in VASP, 6 runs (100 atoms): 587 to 3,113 s each on 16 vCPUs (AMD EPYC, Intel Xeon).", "r²SCAN response to a field in VASP, 4 runs (100 atoms): 1,110 to 2,406 s each on 16 vCPUs (AMD EPYC, Intel Xeon).", "r²SCAN+rVV10 force constants in VASP, 4 runs (100 atoms): 492 to 898 s each on 16 vCPUs (AMD EPYC, Intel Xeon).", "r²SCAN+rVV10 elastic constants in VASP, 6 runs (100 atoms): 821 to 1,316 s each on 16 vCPUs (AMD EPYC, Intel Xeon).", "HSE06 levels in VASP, 4 runs (100 atoms): 160 to 312 s each on 16 vCPUs (AMD EPYC, Intel Xeon).", "r²SCAN optical spectrum in VASP, 4 runs (100 atoms): 554 to 1,021 s each on 16 vCPUs (AMD EPYC, Intel Xeon)."]}